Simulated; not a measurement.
{"formula": "K2SO4", "space_group": "Pnma", "property": "the optical frequencies, with the atoms that move in each", "method": {"name": "lattice dynamics at Γ, starting from the crystal as relaxed in r²SCAN", "program": "our DFT code", "run_in": "r²SCAN", "as_run": ["Our DFT code calculated the vibrations at Γ by perturbation theory in r²SCAN, for the relaxed crystal."], "in_general": "The harmonic frequencies at the zone centre of the primitive cell are calculated in the ground state's own method and magnetic order, for a metal or an insulator. They leave out the longitudinal shift, anharmonicity and the rest of the zone, so they can't show that a crystal is stable. Against 15 or more crystals' measurements, r²SCAN's and HSE06's highest frequency was typically 2 or 3% off, more if soft. Our DFT code gives the force constants, or VASP the forces on displaced atoms, from which our own scripts take them. The scripts impose the crystal's symmetry and the acoustic sum rule, and find the modes."}, "notes": ["Our DFT code calculated the vibrations at Γ by perturbation theory in r²SCAN, for the relaxed crystal."], "values": {"lowest_optical_vibration_at_Γ_in_cm⁻¹": 47, "highest_vibration_at_Γ_without_the_longitudinal_shift_in_cm⁻¹": 1164}, "structure": {"cell": {"a": 7.46, "b": 5.739, "c": 10.038}, "sites": [["K", "4c", 0.0116, 0.25, 0.2013], ["K", "4c", 0.3295, 0.25, 0.9103], ["S", "4c", 0.2671, 0.25, 0.5799], ["O", "4c", 0.2015, 0.25, 0.4398], ["O", "4c", 0.4651, 0.25, 0.5835], ["O", "8d", 0.1975, 0.0388, 0.6481]], "relaxed_in": "r²SCAN", "starting_structure": "a measured one from the Crystallography Open Database"}, "notes_on_the_results": {"notes": ["Optical vibrations at Γ in cm⁻¹, each with the element that has the largest share of its kinetic energy: 47 (64% O), 50 (54% O), 69 (42% K), 73 (50% O), 76 (49% O), 84 (85% O), 88 (48% O), 90 (52% K), 92 (79% O), 96 (40% O), 102 (75% K), 102 (55% O), 102 (72% K), 105 (84% O), 106 (87% O), 108 (58% K), 110 (91% K), 111 (77% K), 113 (53% K), 117 (41% O), 118 (67% O), 121 (58% O), 122 (60% K), 125 (54% K), 126 (58% K), 127 (58% K), 130 (52% O), 133 (66% K), 135 (80% K), 139 (82% O), 140 (62% K), 142 (59% K), 145 (49% O), 145 (42% O), 146 (55% O), 150 (49% K), 155 (43% K), 160 (66% K), 160 (64% K), 161 (74% K), 168 (63% K), 172 (77% K), 177 (56% K), 186 (87% K), 187 (80% K), 439 (100% O), 441 (100% O), 443 (100% O), 444 (100% O), 445 (100% O), 448 (100% O), 449 (100% O), 450 (100% O), 601 (77% O), 604 (78% O), 605 (77% O), 605 (77% O), 606 (79% O), 607 (77% O), 608 (77% O), 610 (78% O), 612 (80% O), 612 (78% O), 616 (79% O), 623 (81% O), 978 (100% O), 978 (100% O), 979 (100% O), 979 (100% O), 1088 (55% O), 1100 (55% O), 1100 (55% O), 1102 (55% O), 1103 (55% O), 1106 (55% O), 1106 (55% O), 1120 (56% O), 1141 (55% O), 1143 (54% O), 1163 (55% O), 1164 (54% O). In a polar crystal these are the transverse frequencies.", "Each element's frequency in cm⁻¹, if one of its atoms moved in every primitive cell, all in step, with the other atoms held, as a root mean square over sites and directions: K 132, S 806 and O 602. The root mean square of all the frequencies at Γ, with the three acoustic ones as zero, is 553 cm⁻¹."]}, "run_times": {"this_calculation": ["Our DFT code, r²SCAN DFPT Γ-point phonons with their ground state (28 atoms, 24 k-points): 4.2 min on 16 vCPUs (AMD EPYC)."]}}